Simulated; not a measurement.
{"material": "amorphous Ta₀.₆Si₀.₄O₁.₆₇N₀.₄₂ on GaN", "family": "amorphous insulators on GaN and silicon carbide", "design": {"channel": "GaN", "host": "Ta", "guest": "Si", "share": 0.4, "nitrogen": 0.2}, "what": "one periodic stack of amorphous Ta₀.₆Si₀.₄O₁.₆₇N₀.₄₂ and GaN(0001), with two interfaces", "formula": "Ga120Ta21H18N137O64Si14", "method": "Quenched from the melt with the learned potential PET-MAD, and partly relaxed in r²SCAN with the channel's inner planes held. The barriers use this stack's line-up, HSE06 edges for the channel, and dielectric-dependent PBE0 edges for the vibrating glass. The channel is two mirrored halves, whose backs are capped with hydrogen and face each other across a gap.", "check_against_measurements": {"summary": "Barriers for holes were compared with 18 photoemission values from three groups, mostly of simple oxides on GaN. A change of insulator within one group's values was 0.63 eV off, against 1.03 eV for predicting no change, but among the metal oxides alone it was hardly better than predicting no change. Barriers for electrons failed the same check (1.6 eV off, no better than no change), and oxynitrides, the interface's own dipole and the other properties are unchecked.", "properties": {"barrier for holes": {"bar": "missed, with an error in a change of 0.63 eV, where 0.5 was allowed and predicting no change gives 1.03", "least_change_taken_as_resolved": "0.65 eV"}}, "failed": {"barrier for electrons": "an error in a change of 1.63 eV, against a bar of 0.50 and 1.60 for predicting no change"}}, "caveats": ["The hybrid's gaps of these glasses can miss those of real films by about 2 eV either way. Silica's is 9.9 eV against a measured 8.9 (Afanas'ev and Stesmans, 2000), and MgO's barriers on GaN are 2.3 eV for holes and 0.1 for electrons, against a measured 1.2 and 2.8 (Supardan and colleagues, 2019)."], "caution": "Some of these results are doubtful; see the notes after them.", "against_photoemission": "This very pair wasn't compared. In the check's Ta₂O₅ on GaN, the insulator's conduction edge over the channel's valence edge is 0.78 eV above one group's measured value, and the barrier for holes is 0.44 eV above one group's measured value. Nitrogen moves the valence edge, and this design may miss by another amount.", "quench_ps": 13.8, "barriers_ev": {"electrons": 1.273, "holes": 0.487}, "r2scan_gap_at_one_k_point_ev": 2.041, "largest_force_left_ev_angstrom": 0.046, "structure_from_learned_potential": {"lattice_angstrom": [[9.567, 5.524, 0.0], [-9.567, 5.524, 0.0], [0.0, 0.0, 45.977]], "sites_fractional": [["Ga", 0.0051, 0.502, 0.61], ["Ga", 0.1795, 0.8338, 0.6088], ["Ga", 0.0063, 0.0077, 0.6126], ["Ga", 0.174, 0.3417, 0.6065], ["Ga", 0.3334, 0.6805, 0.6077], ["Ga", 0.3395, 0.174, 0.6099], ["Ga", 0.5027, 0.5166, 0.6125], ["Ga", 0.6796, 0.8385, 0.6123], ["Ga", 0.5059, 0.0018, 0.6091], ["Ga", 0.6765, 0.3337, 0.6129], ["Ga", 0.8307, 0.6585, 0.611], ["Ga", 0.8371, 0.1653, 0.6103], ["N", 0.1647, 0.6654, 0.5931], ["N", 0.3402, 0.0097, 0.5962], ["N", 0.1734, 0.169, 0.5954], ["N", 0.3388, 0.5139, 0.5953], ["N", 0.5104, 0.8359, 0.5967], ["N", 0.5069, 0.344, 0.6001], ["N", 0.6737, 0.672, 0.5963], ["N", 0.8404, 0.002, 0.5961], ["N", 0.6727, 0.1695, 0.5953], ["N", 0.8378, 0.4983, 0.596], ["N", 0.0051, 0.8336, 0.6007], ["N", 0.0013, 0.333, 0.5965], ["Ga", 0.1659, 0.6657, 0.552], ["Ga", 0.3346, 0.0018, 0.5535], ["Ga", 0.1671, 0.1658, 0.5534], ["Ga", 0.335, 0.5023, 0.5533], ["Ga", 0.5023, 0.8336, 0.5539], ["Ga", 0.5019, 0.3356, 0.5552], ["Ga", 0.6675, 0.6677, 0.5542], ["Ga", 0.8338, 0.0, 0.5541], ["Ga", 0.6681, 0.1679, 0.5537], ["Ga", 0.8337, 0.4993, 0.554], ["Ga", 0.0, 0.8332, 0.5551], ["Ga", 0.9991, 0.3331, 0.5538], ["N", 0.0, 0.5, 0.5398], ["N", 0.1667, 0.8333, 0.5398], ["N", 0.0, 0.0, 0.5398], ["N", 0.1667, 0.3333, 0.5398], ["N", 0.3333, 0.6667, 0.5398], ["N", 0.3333, 0.1667, 0.5398], ["N", 0.5, 0.5, 0.5398], ["N", 0.6667, 0.8333, 0.5398], ["N", 0.5, 0.0, 0.5398], ["N", 0.6667, 0.3333, 0.5398], ["N", 0.8333, 0.6667, 0.5398], ["N", 0.8333, 0.1667, 0.5398], ["Ga", 0.0, 0.5, 0.4973], ["Ga", 0.1667, 0.8333, 0.4973], ["Ga", 0.0, 0.0, 0.4973], ["Ga", 0.1667, 0.3333, 0.4973], ["Ga", 0.3333, 0.6667, 0.4973], ["Ga", 0.3333, 0.1667, 0.4973], ["Ga", 0.5, 0.5, 0.4973], ["Ga", 0.6667, 0.8333, 0.4973], ["Ga", 0.5, 0.0, 0.4973], ["Ga", 0.6667, 0.3333, 0.4973], ["Ga", 0.8333, 0.6667, 0.4973], ["Ga", 0.8333, 0.1667, 0.4973], ["N", 0.1667, 0.6667, 0.4834], ["N", 0.3333, 1.0, 0.4834], ["N", 0.1667, 0.1667, 0.4834], ["N", 0.3333, 0.5, 0.4834], ["N", 0.5, 0.8333, 0.4834], ["N", 0.5, 0.3333, 0.4834], ["N", 0.6667, 0.6667, 0.4834], ["N", 0.8333, 1.0, 0.4834], ["N", 0.6667, 0.1667, 0.4834], ["N", 0.8333, 0.5, 0.4834], ["N", 0.0, 0.8333, 0.4834], ["N", 1.0, 0.3333, 0.4834], ["Ga", 0.1667, 0.6667, 0.4408], ["Ga", 0.3333, 1.0, 0.4408], ["Ga", 0.1667, 0.1667, 0.4408], ["Ga", 0.3333, 0.5, 0.4408], ["Ga", 0.5, 0.8333, 0.4408], ["Ga", 0.5, 0.3333, 0.4408], ["Ga", 0.6667, 0.6667, 0.4408], ["Ga", 0.8333, 1.0, 0.4408], ["Ga", 0.6667, 0.1667, 0.4408], ["Ga", 0.8333, 0.5, 0.4408], ["Ga", 0.0, 0.8333, 0.4408], ["Ga", 1.0, 0.3333, 0.4408], ["N", 0.0, 0.5, 0.4269], ["N", 0.1667, 0.8333, 0.4269], ["N", 0.0, 0.0, 0.4269], ["N", 0.1667, 0.3333, 0.4269], ["N", 0.3333, 0.6667, 0.4269], ["N", 0.3333, 0.1667, 0.4269], ["N", 0.5, 0.5, 0.4269], ["N", 0.6667, 0.8333, 0.4269], ["N", 0.5, 0.0, 0.4269], ["N", 0.6667, 0.3333, 0.4269], ["N", 0.8333, 0.6667, 0.4269], ["N", 0.8333, 0.1667, 0.4269], ["Ga", 0.0, 0.5, 0.3843], ["Ga", 0.1667, 0.8333, 0.3843], ["Ga", 0.0, 0.0, 0.3843], ["Ga", 0.1667, 0.3333, 0.3843], ["Ga", 0.3333, 0.6667, 0.3843], ["Ga", 0.3333, 0.1667, 0.3843], ["Ga", 0.5, 0.5, 0.3843], ["Ga", 0.6667, 0.8333, 0.3843], ["Ga", 0.5, 0.0, 0.3843], ["Ga", 0.6667, 0.3333, 0.3843], ["Ga", 0.8333, 0.6667, 0.3843], ["Ga", 0.8333, 0.1667, 0.3843], ["N", 0.1667, 0.6667, 0.3704], ["N", 0.3333, 1.0, 0.3704], ["N", 0.1667, 0.1667, 0.3704], ["N", 0.3333, 0.5, 0.3704], ["N", 0.5, 0.8333, 0.3704], ["N", 0.5, 0.3333, 0.3704], ["N", 0.6667, 0.6667, 0.3704], ["N", 0.8333, 1.0, 0.3704], ["N", 0.6667, 0.1667, 0.3704], ["N", 0.8333, 0.5, 0.3704], ["N", 0.0, 0.8333, 0.3704], ["N", 1.0, 0.3333, 0.3704], ["H", 0.3333, 1.0, 0.3482], ["H", 0.1667, 0.1667, 0.3482], ["H", 0.3333, 0.5, 0.3482], ["H", 0.5, 0.8333, 0.3482], ["H", 0.6667, 0.6667, 0.3482], ["H", 0.6667, 0.1667, 0.3482], ["H", 0.8333, 0.5, 0.3482], ["H", 0.0, 0.8333, 0.3482], ["H", 1.0, 0.3333, 0.3482], ["Ga", 0.991, 0.4965, 0.0036], ["Ga", 0.1443, 0.8194, 0.9981], ["Ga", 0.9931, 0.9991, 0.9951], ["Ga", 0.1647, 0.3346, 0.0023], ["Ga", 0.3167, 0.6691, 0.9981], ["Ga", 0.3278, 0.1658, 0.0004], ["Ga", 0.4921, 0.5016, 0.0007], ["Ga", 0.6665, 0.8311, 0.0039], ["Ga", 0.4988, 0.995, 0.9968], ["Ga", 0.6603, 0.3266, 0.9994], ["Ga", 0.8518, 0.6693, 0.9987], ["Ga", 0.8288, 0.1652, 0.0042], ["N", 0.1571, 0.6632, 0.0166], ["N", 0.3276, 0.9937, 0.0099], ["N", 0.162, 0.1648, 0.0133], ["N", 0.3266, 0.507, 0.0144], ["N", 0.493, 0.8285, 0.0127], ["N", 0.4948, 0.3318, 0.0128], ["N", 0.6702, 0.6619, 0.0119], ["N", 0.8349, 0.0012, 0.0151], ["N", 0.6567, 0.1594, 0.0142], ["N", 0.8216, 0.4908, 0.0146], ["N", 0.9962, 0.8449, 0.0155], ["N", 0.9961, 0.3317, 0.0157], ["Ga", 0.1664, 0.6668, 0.0575], ["Ga", 0.3322, 0.9981, 0.0549], ["Ga", 0.1647, 0.1646, 0.056], ["Ga", 0.3322, 0.5019, 0.0566], ["Ga", 0.4979, 0.8326, 0.056], ["Ga", 0.4996, 0.3331, 0.0561], ["Ga", 0.6683, 0.6653, 0.0558], ["Ga", 0.836, 0.0004, 0.0569], ["Ga", 0.6644, 0.1653, 0.0567], ["Ga", 0.8315, 0.4993, 0.0568], ["Ga", 0.0, 0.8356, 0.0564], ["Ga", 0.0002, 0.3337, 0.0576], ["N", 0.0, 0.5, 0.0704], ["N", 0.1667, 0.8333, 0.0704], ["N", 0.0, 0.0, 0.0704], ["N", 0.1667, 0.3333, 0.0704], ["N", 0.3333, 0.6667, 0.0704], ["N", 0.3333, 0.1667, 0.0704], ["N", 0.5, 0.5, 0.0704], ["N", 0.6667, 0.8333, 0.0704], ["N", 0.5, 0.0, 0.0704], ["N", 0.6667, 0.3333, 0.0704], ["N", 0.8333, 0.6667, 0.0704], ["N", 0.8333, 0.1667, 0.0704], ["Ga", 0.0, 0.5, 0.113], ["Ga", 0.1667, 0.8333, 0.113], ["Ga", 0.0, 0.0, 0.113], ["Ga", 0.1667, 0.3333, 0.113], ["Ga", 0.3333, 0.6667, 0.113], ["Ga", 0.3333, 0.1667, 0.113], ["Ga", 0.5, 0.5, 0.113], ["Ga", 0.6667, 0.8333, 0.113], ["Ga", 0.5, 0.0, 0.113], ["Ga", 0.6667, 0.3333, 0.113], ["Ga", 0.8333, 0.6667, 0.113], ["Ga", 0.8333, 0.1667, 0.113], ["N", 0.1667, 0.6667, 0.1269], ["N", 0.3333, 1.0, 0.1269], ["N", 0.1667, 0.1667, 0.1269], ["N", 0.3333, 0.5, 0.1269], ["N", 0.5, 0.8333, 0.1269], ["N", 0.5, 0.3333, 0.1269], ["N", 0.6667, 0.6667, 0.1269], ["N", 0.8333, 1.0, 0.1269], ["N", 0.6667, 0.1667, 0.1269], ["N", 0.8333, 0.5, 0.1269], ["N", 0.0, 0.8333, 0.1269], ["N", 1.0, 0.3333, 0.1269], ["Ga", 0.1667, 0.6667, 0.1695], ["Ga", 0.3333, 1.0, 0.1695], ["Ga", 0.1667, 0.1667, 0.1695], ["Ga", 0.3333, 0.5, 0.1695], ["Ga", 0.5, 0.8333, 0.1695], ["Ga", 0.5, 0.3333, 0.1695], ["Ga", 0.6667, 0.6667, 0.1695], ["Ga", 0.8333, 1.0, 0.1695], ["Ga", 0.6667, 0.1667, 0.1695], ["Ga", 0.8333, 0.5, 0.1695], ["Ga", 0.0, 0.8333, 0.1695], ["Ga", 1.0, 0.3333, 0.1695], ["N", 0.0, 0.5, 0.1834], ["N", 0.1667, 0.8333, 0.1834], ["N", 0.0, 0.0, 0.1834], ["N", 0.1667, 0.3333, 0.1834], ["N", 0.3333, 0.6667, 0.1834], ["N", 0.3333, 0.1667, 0.1834], ["N", 0.5, 0.5, 0.1834], ["N", 0.6667, 0.8333, 0.1834], ["N", 0.5, 0.0, 0.1834], ["N", 0.6667, 0.3333, 0.1834], ["N", 0.8333, 0.6667, 0.1834], ["N", 0.8333, 0.1667, 0.1834], ["Ga", 0.0, 0.5, 0.226], ["Ga", 0.1667, 0.8333, 0.226], ["Ga", 0.0, 0.0, 0.226], ["Ga", 0.1667, 0.3333, 0.226], ["Ga", 0.3333, 0.6667, 0.226], ["Ga", 0.3333, 0.1667, 0.226], ["Ga", 0.5, 0.5, 0.226], ["Ga", 0.6667, 0.8333, 0.226], ["Ga", 0.5, 0.0, 0.226], ["Ga", 0.6667, 0.3333, 0.226], ["Ga", 0.8333, 0.6667, 0.226], ["Ga", 0.8333, 0.1667, 0.226], ["N", 0.1667, 0.6667, 0.2399], ["N", 0.3333, 1.0, 0.2399], ["N", 0.1667, 0.1667, 0.2399], ["N", 0.3333, 0.5, 0.2399], ["N", 0.5, 0.8333, 0.2399], ["N", 0.5, 0.3333, 0.2399], ["N", 0.6667, 0.6667, 0.2399], ["N", 0.8333, 1.0, 0.2399], ["N", 0.6667, 0.1667, 0.2399], ["N", 0.8333, 0.5, 0.2399], ["N", 0.0, 0.8333, 0.2399], ["N", 1.0, 0.3333, 0.2399], ["H", 0.3333, 1.0, 0.2621], ["H", 0.1667, 0.1667, 0.2621], ["H", 0.3333, 0.5, 0.2621], ["H", 0.5, 0.8333, 0.2621], ["H", 0.6667, 0.6667, 0.2621], ["H", 0.6667, 0.1667, 0.2621], ["H", 0.8333, 0.5, 0.2621], ["H", 0.0, 0.8333, 0.2621], ["H", 1.0, 0.3333, 0.2621], ["Si", 0.6767, 0.1469, 0.6635], ["O", 0.9978, 0.0012, 0.7096], ["O", 0.1745, 0.2601, 0.8603], ["O", 0.799, 0.4349, 0.799], ["Si", 0.6437, 0.3344, 0.9279], ["O", 0.8161, 0.1399, 0.6517], ["O", 0.7561, 0.0092, 0.7626], ["Ta", 0.4733, 0.1469, 0.8683], ["Si", 0.33, 0.846, 0.672], ["O", 0.0055, 0.3469, 0.8379], ["O", 0.2847, 0.3373, 0.9145], ["O", 0.711, 0.443, 0.7355], ["O", 0.224, 0.3525, 0.6441], ["O", 0.3787, 0.0031, 0.6844], ["O", 0.06, 0.9132, 0.8369], ["N", 0.9548, 0.8063, 0.893], ["Ta", 0.3391, 0.655, 0.7231], ["O", 0.9565, 0.0819, 0.8049], ["O", 0.2784, 0.1121, 0.7173], ["O", 0.83, 0.1683, 0.9636], ["O", 0.7304, 0.8772, 0.9114], ["O", 0.2433, 0.4931, 0.7516], ["O", 0.5054, 0.5951, 0.6486], ["N", 0.4193, 0.7638, 0.6838], ["O", 0.5101, 0.0193, 0.8455], ["O", 0.3025, 0.48, 0.8052], ["Ta", 0.8917, 0.604, 0.8884], ["O", 0.2382, 0.6141, 0.8437], ["Ta", 0.9614, 0.2312, 0.8732], ["O", 0.3465, 0.5175, 0.8741], ["O", 0.2885, 0.0791, 0.8525], ["O", 0.932, 0.1946, 0.7021], ["O", 0.7059, 0.8738, 0.9654], ["Ta", 0.8751, 0.0243, 0.6821], ["Ta", 0.4142, 0.6189, 0.8336], ["O", 0.1577, 0.0546, 0.9058], ["Si", 0.3827, 0.1506, 0.689], ["O", 0.8068, 0.2153, 0.7991], ["Ta", 0.7224, 0.4599, 0.6794], ["O", 0.4233, 0.4794, 0.9637], ["O", 0.7283, 0.8562, 0.6525], ["Si", 0.8065, 0.0673, 0.7952], ["N", 0.6991, 0.3054, 0.6532], ["Si", 0.3159, 0.3574, 0.8796], ["N", 0.6109, 0.1489, 0.7554], ["N", 0.0117, 0.0009, 0.9524], ["O", 0.9921, 0.4584, 0.9605], ["Si", 0.5494, 0.9006, 0.8339], ["O", 0.1341, 0.7365, 0.8693], ["O", 0.7185, 0.5608, 0.8718], ["Si", 0.3887, 0.3584, 0.941], ["Si", 0.179, 0.2113, 0.6608], ["Si", 0.5849, 0.445, 0.853], ["N", 0.8915, 0.1401, 0.9146], ["Ta", 0.1968, 0.5968, 0.8827], ["O", 0.1898, 0.2576, 0.6948], ["Ta", 0.9261, 0.9635, 0.9052], ["O", 0.3456, 0.7338, 0.9039], ["O", 0.0575, 0.5328, 0.6478], ["N", 0.9509, 0.0485, 0.8667], ["N", 0.4456, 0.3245, 0.8719], ["O", 0.5374, 0.3935, 0.9284], ["Si", 0.1735, 0.0466, 0.9413], ["O", 0.7072, 0.8947, 0.7043], ["Ta", 0.3486, 0.8661, 0.9325], ["Ta", 0.7591, 0.3376, 0.7619], ["O", 0.3089, 0.1955, 0.9567], ["Ta", 0.0928, 0.095, 0.8314], ["O", 0.0667, 0.6338, 0.9156], ["O", 0.7822, 0.2097, 0.864], ["O", 0.1373, 0.3132, 0.9619], ["O", 0.7049, 0.9749, 0.821], ["N", 0.4736, 0.6046, 0.7175], ["Ta", 0.1496, 0.9091, 0.8742], ["O", 0.795, 0.4641, 0.9175], ["N", 0.2512, 0.7093, 0.9602], ["O", 0.5493, 0.0152, 0.6474], ["O", 0.6782, 0.6045, 0.6963], ["O", 0.2374, 0.9446, 0.9481], ["N", 0.929, 0.3629, 0.7479], ["O", 0.2369, 0.2073, 0.804], ["O", 0.4489, 0.3986, 0.7602], ["Ta", 0.8328, 0.3454, 0.8318], ["O", 0.5394, 0.5363, 0.8329], ["Ta", 0.7107, 0.9986, 0.9395], ["O", 0.3064, 0.167, 0.657], ["Ta", 0.2774, 0.3515, 0.7754], ["O", 0.4529, 0.7803, 0.8095], ["N", 0.5241, 0.9727, 0.9514], ["Ta", 0.0044, 0.309, 0.9382], ["O", 0.5226, 0.2998, 0.6929], ["O", 0.9077, 0.5271, 0.6923], ["N", 0.0241, 0.0663, 0.6519], ["O", 0.7629, 0.5729, 0.6472], ["O", 0.2998, 0.8158, 0.6369], ["Si", 0.1446, 0.1349, 0.7202], ["Ta", 0.6229, 0.0108, 0.7352], ["O", 0.5333, 0.7867, 0.8583], ["Ta", 0.5716, 0.7175, 0.6805], ["N", 0.1518, 0.5241, 0.7031], ["Si", 0.0719, 0.6282, 0.951], ["O", 0.6604, 0.1107, 0.6981], ["O", 0.5839, 0.2073, 0.9039], ["O", 0.6296, 0.3205, 0.8438], ["N", 0.9951, 0.6961, 0.9708], ["O", 0.4463, 0.8432, 0.7405], ["N", 0.0751, 0.4034, 0.9003], ["N", 0.128, 0.2237, 0.7486], ["O", 0.3402, 0.973, 0.8948], ["Si", 0.0686, 0.5829, 0.6809], ["O", 0.695, 0.6804, 0.7611], ["Ta", 0.6043, 0.5451, 0.7371], ["Ta", 0.0632, 0.3499, 0.7266], ["O", 0.919, 0.5084, 0.8578], ["O", 0.6557, 0.2895, 0.9604], ["O", 0.1674, 0.7538, 0.6847]]}, "structure_after_r2scan": {"lattice_angstrom": [[9.567, 5.524, 0.0], [-9.567, 5.524, 0.0], [0.0, 0.0, 45.977]], "sites_fractional": [["Ga", 0.005, 0.5007, 0.6098], ["Ga", 0.1791, 0.8312, 0.6089], ["Ga", 0.0049, 0.0055, 0.6125], ["Ga", 0.1734, 0.3398, 0.6068], ["Ga", 0.3329, 0.6785, 0.6083], ["Ga", 0.338, 0.1713, 0.6102], ["Ga", 0.5019, 0.514, 0.6123], ["Ga", 0.6779, 0.8361, 0.6121], ["Ga", 0.5058, 0.0003, 0.609], ["Ga", 0.6761, 0.3318, 0.6128], ["Ga", 0.8297, 0.6563, 0.611], ["Ga", 0.8364, 0.1634, 0.6102], ["N", 0.1648, 0.6639, 0.593], ["N", 0.3396, 0.0074, 0.5964], ["N", 0.1726, 0.1672, 0.5954], ["N", 0.338, 0.5118, 0.5955], ["N", 0.5092, 0.8342, 0.5966], ["N", 0.5061, 0.3417, 0.6001], ["N", 0.6731, 0.6701, 0.5963], ["N", 0.8393, 0.0003, 0.5961], ["N", 0.6726, 0.1681, 0.5952], ["N", 0.8374, 0.4967, 0.596], ["N", 0.0045, 0.8316, 0.6006], ["N", 0.001, 0.3315, 0.5965], ["Ga", 0.1661, 0.6656, 0.5521], ["Ga", 0.3346, 0.0017, 0.5537], ["Ga", 0.1671, 0.1657, 0.5535], ["Ga", 0.3348, 0.5024, 0.5535], ["Ga", 0.5021, 0.8333, 0.554], ["Ga", 0.5016, 0.3353, 0.5553], ["Ga", 0.6674, 0.6676, 0.5543], ["Ga", 0.8337, 0.9999, 0.5541], ["Ga", 0.6681, 0.1677, 0.5537], ["Ga", 0.8337, 0.4991, 0.5541], ["Ga", 1.0, 0.8329, 0.5553], ["Ga", 0.9991, 0.3329, 0.5539], ["N", 0.0, 0.5, 0.5398], ["N", 0.1667, 0.8333, 0.5398], ["N", 0.0, 0.0, 0.5398], ["N", 0.1667, 0.3333, 0.5398], ["N", 0.3333, 0.6667, 0.5398], ["N", 0.3333, 0.1667, 0.5398], ["N", 0.5, 0.5, 0.5398], ["N", 0.6667, 0.8333, 0.5398], ["N", 0.5, 0.0, 0.5398], ["N", 0.6667, 0.3333, 0.5398], ["N", 0.8333, 0.6667, 0.5398], ["N", 0.8333, 0.1667, 0.5398], ["Ga", 0.0, 0.5, 0.4973], ["Ga", 0.1667, 0.8333, 0.4973], ["Ga", 0.0, 0.0, 0.4973], ["Ga", 0.1667, 0.3333, 0.4973], ["Ga", 0.3333, 0.6667, 0.4973], ["Ga", 0.3333, 0.1667, 0.4973], ["Ga", 0.5, 0.5, 0.4973], ["Ga", 0.6667, 0.8333, 0.4973], ["Ga", 0.5, 0.0, 0.4973], ["Ga", 0.6667, 0.3333, 0.4973], ["Ga", 0.8333, 0.6667, 0.4973], ["Ga", 0.8333, 0.1667, 0.4973], ["N", 0.1667, 0.6667, 0.4834], ["N", 0.3333, 1.0, 0.4834], ["N", 0.1667, 0.1667, 0.4834], ["N", 0.3333, 0.5, 0.4834], ["N", 0.5, 0.8333, 0.4834], ["N", 0.5, 0.3333, 0.4834], ["N", 0.6667, 0.6667, 0.4834], ["N", 0.8333, 1.0, 0.4834], ["N", 0.6667, 0.1667, 0.4834], ["N", 0.8333, 0.5, 0.4834], ["N", 0.0, 0.8333, 0.4834], ["N", 1.0, 0.3333, 0.4834], ["Ga", 0.1667, 0.6667, 0.4408], ["Ga", 0.3333, 1.0, 0.4408], ["Ga", 0.1667, 0.1667, 0.4408], ["Ga", 0.3333, 0.5, 0.4408], ["Ga", 0.5, 0.8333, 0.4408], ["Ga", 0.5, 0.3333, 0.4408], ["Ga", 0.6667, 0.6667, 0.4408], ["Ga", 0.8333, 1.0, 0.4408], ["Ga", 0.6667, 0.1667, 0.4408], ["Ga", 0.8333, 0.5, 0.4408], ["Ga", 0.0, 0.8333, 0.4408], ["Ga", 1.0, 0.3333, 0.4408], ["N", 0.0, 0.5, 0.4269], ["N", 0.1667, 0.8333, 0.4269], ["N", 0.0, 0.0, 0.4269], ["N", 0.1667, 0.3333, 0.4269], ["N", 0.3333, 0.6667, 0.4269], ["N", 0.3333, 0.1667, 0.4269], ["N", 0.5, 0.5, 0.4269], ["N", 0.6667, 0.8333, 0.4269], ["N", 0.5, 0.0, 0.4269], ["N", 0.6667, 0.3333, 0.4269], ["N", 0.8333, 0.6667, 0.4269], ["N", 0.8333, 0.1667, 0.4269], ["Ga", 0.0, 0.5, 0.3843], ["Ga", 0.1667, 0.8333, 0.3843], ["Ga", 0.0, 0.0, 0.3843], ["Ga", 0.1667, 0.3333, 0.3843], ["Ga", 0.3333, 0.6667, 0.3843], ["Ga", 0.3333, 0.1667, 0.3843], ["Ga", 0.5, 0.5, 0.3843], ["Ga", 0.6667, 0.8333, 0.3843], ["Ga", 0.5, 0.0, 0.3843], ["Ga", 0.6667, 0.3333, 0.3843], ["Ga", 0.8333, 0.6667, 0.3843], ["Ga", 0.8333, 0.1667, 0.3843], ["N", 0.1667, 0.6667, 0.3704], ["N", 0.3333, 1.0, 0.3704], ["N", 0.1667, 0.1667, 0.3704], ["N", 0.3333, 0.5, 0.3704], ["N", 0.5, 0.8333, 0.3704], ["N", 0.5, 0.3333, 0.3704], ["N", 0.6667, 0.6667, 0.3704], ["N", 0.8333, 1.0, 0.3704], ["N", 0.6667, 0.1667, 0.3704], ["N", 0.8333, 0.5, 0.3704], ["N", 0.0, 0.8333, 0.3704], ["N", 1.0, 0.3333, 0.3704], ["H", 0.3333, 1.0, 0.3482], ["H", 0.1667, 0.1667, 0.3482], ["H", 0.3333, 0.5, 0.3482], ["H", 0.5, 0.8333, 0.3482], ["H", 0.6667, 0.6667, 0.3482], ["H", 0.6667, 0.1667, 0.3482], ["H", 0.8333, 0.5, 0.3482], ["H", 0.0, 0.8333, 0.3482], ["H", 1.0, 0.3333, 0.3482], ["Ga", 0.9919, 0.4965, 0.0033], ["Ga", 0.1444, 0.8195, 0.998], ["Ga", 0.9945, 0.9993, 0.9952], ["Ga", 0.1651, 0.3346, 0.0019], ["Ga", 0.3175, 0.6699, 0.9979], ["Ga", 0.3287, 0.1664, 0.0002], ["Ga", 0.4921, 0.5017, 0.0005], ["Ga", 0.6675, 0.8317, 0.0038], ["Ga", 0.4995, 0.9953, 0.9964], ["Ga", 0.6611, 0.3272, 0.9992], ["Ga", 0.8525, 0.6698, 0.9983], ["Ga", 0.8296, 0.1655, 0.004], ["N", 0.1574, 0.6633, 0.0164], ["N", 0.328, 0.9942, 0.0098], ["N", 0.1634, 0.1656, 0.0133], ["N", 0.3269, 0.5068, 0.0142], ["N", 0.4939, 0.8289, 0.0126], ["N", 0.4955, 0.3323, 0.0128], ["N", 0.6705, 0.662, 0.0118], ["N", 0.8356, 0.0018, 0.0152], ["N", 0.6577, 0.16, 0.014], ["N", 0.823, 0.4914, 0.0145], ["N", 0.9964, 0.8442, 0.0156], ["N", 0.997, 0.3319, 0.0155], ["Ga", 0.1663, 0.6668, 0.0574], ["Ga", 0.3323, 0.9982, 0.0548], ["Ga", 0.1648, 0.1649, 0.0559], ["Ga", 0.332, 0.5018, 0.0564], ["Ga", 0.4978, 0.8327, 0.0559], ["Ga", 0.4996, 0.3331, 0.056], ["Ga", 0.6684, 0.6653, 0.0557], ["Ga", 0.8361, 0.0006, 0.0569], ["Ga", 0.6644, 0.1654, 0.0565], ["Ga", 0.8317, 0.4994, 0.0567], ["Ga", 0.9999, 0.8355, 0.0565], ["Ga", 0.0003, 0.3337, 0.0575], ["N", 0.0, 0.5, 0.0704], ["N", 0.1667, 0.8333, 0.0704], ["N", 0.0, 0.0, 0.0704], ["N", 0.1667, 0.3333, 0.0704], ["N", 0.3333, 0.6667, 0.0704], ["N", 0.3333, 0.1667, 0.0704], ["N", 0.5, 0.5, 0.0704], ["N", 0.6667, 0.8333, 0.0704], ["N", 0.5, 0.0, 0.0704], ["N", 0.6667, 0.3333, 0.0704], ["N", 0.8333, 0.6667, 0.0704], ["N", 0.8333, 0.1667, 0.0704], ["Ga", 0.0, 0.5, 0.113], ["Ga", 0.1667, 0.8333, 0.113], ["Ga", 0.0, 0.0, 0.113], ["Ga", 0.1667, 0.3333, 0.113], ["Ga", 0.3333, 0.6667, 0.113], ["Ga", 0.3333, 0.1667, 0.113], ["Ga", 0.5, 0.5, 0.113], ["Ga", 0.6667, 0.8333, 0.113], ["Ga", 0.5, 0.0, 0.113], ["Ga", 0.6667, 0.3333, 0.113], ["Ga", 0.8333, 0.6667, 0.113], ["Ga", 0.8333, 0.1667, 0.113], ["N", 0.1667, 0.6667, 0.1269], ["N", 0.3333, 1.0, 0.1269], ["N", 0.1667, 0.1667, 0.1269], ["N", 0.3333, 0.5, 0.1269], ["N", 0.5, 0.8333, 0.1269], ["N", 0.5, 0.3333, 0.1269], ["N", 0.6667, 0.6667, 0.1269], ["N", 0.8333, 1.0, 0.1269], ["N", 0.6667, 0.1667, 0.1269], ["N", 0.8333, 0.5, 0.1269], ["N", 0.0, 0.8333, 0.1269], ["N", 1.0, 0.3333, 0.1269], ["Ga", 0.1667, 0.6667, 0.1695], ["Ga", 0.3333, 1.0, 0.1695], ["Ga", 0.1667, 0.1667, 0.1695], ["Ga", 0.3333, 0.5, 0.1695], ["Ga", 0.5, 0.8333, 0.1695], ["Ga", 0.5, 0.3333, 0.1695], ["Ga", 0.6667, 0.6667, 0.1695], ["Ga", 0.8333, 1.0, 0.1695], ["Ga", 0.6667, 0.1667, 0.1695], ["Ga", 0.8333, 0.5, 0.1695], ["Ga", 0.0, 0.8333, 0.1695], ["Ga", 1.0, 0.3333, 0.1695], ["N", 0.0, 0.5, 0.1834], ["N", 0.1667, 0.8333, 0.1834], ["N", 0.0, 0.0, 0.1834], ["N", 0.1667, 0.3333, 0.1834], ["N", 0.3333, 0.6667, 0.1834], ["N", 0.3333, 0.1667, 0.1834], ["N", 0.5, 0.5, 0.1834], ["N", 0.6667, 0.8333, 0.1834], ["N", 0.5, 0.0, 0.1834], ["N", 0.6667, 0.3333, 0.1834], ["N", 0.8333, 0.6667, 0.1834], ["N", 0.8333, 0.1667, 0.1834], ["Ga", 0.0, 0.5, 0.226], ["Ga", 0.1667, 0.8333, 0.226], ["Ga", 0.0, 0.0, 0.226], ["Ga", 0.1667, 0.3333, 0.226], ["Ga", 0.3333, 0.6667, 0.226], ["Ga", 0.3333, 0.1667, 0.226], ["Ga", 0.5, 0.5, 0.226], ["Ga", 0.6667, 0.8333, 0.226], ["Ga", 0.5, 0.0, 0.226], ["Ga", 0.6667, 0.3333, 0.226], ["Ga", 0.8333, 0.6667, 0.226], ["Ga", 0.8333, 0.1667, 0.226], ["N", 0.1667, 0.6667, 0.2399], ["N", 0.3333, 1.0, 0.2399], ["N", 0.1667, 0.1667, 0.2399], ["N", 0.3333, 0.5, 0.2399], ["N", 0.5, 0.8333, 0.2399], ["N", 0.5, 0.3333, 0.2399], ["N", 0.6667, 0.6667, 0.2399], ["N", 0.8333, 1.0, 0.2399], ["N", 0.6667, 0.1667, 0.2399], ["N", 0.8333, 0.5, 0.2399], ["N", 0.0, 0.8333, 0.2399], ["N", 1.0, 0.3333, 0.2399], ["H", 0.3333, 1.0, 0.2621], ["H", 0.1667, 0.1667, 0.2621], ["H", 0.3333, 0.5, 0.2621], ["H", 0.5, 0.8333, 0.2621], ["H", 0.6667, 0.6667, 0.2621], ["H", 0.6667, 0.1667, 0.2621], ["H", 0.8333, 0.5, 0.2621], ["H", 0.0, 0.8333, 0.2621], ["H", 1.0, 0.3333, 0.2621], ["Si", 0.6767, 0.1441, 0.6636], ["O", 0.9949, 0.9971, 0.7095], ["O", 0.1768, 0.2605, 0.86], ["O", 0.802, 0.4363, 0.7989], ["Si", 0.6465, 0.3375, 0.9276], ["O", 0.8159, 0.1376, 0.6514], ["O", 0.7556, 0.0067, 0.7627], ["Ta", 0.478, 0.1501, 0.8678], ["Si", 0.3287, 0.8409, 0.6723], ["O", 0.0071, 0.3431, 0.8373], ["O", 0.2879, 0.3375, 0.9139], ["O", 0.7091, 0.4382, 0.7352], ["O", 0.2215, 0.3475, 0.6443], ["O", 0.3775, 0.9987, 0.684], ["O", 0.0657, 0.9165, 0.8366], ["N", 0.9574, 0.8066, 0.8925], ["Ta", 0.3389, 0.654, 0.7228], ["O", 0.9588, 0.084, 0.8045], ["O", 0.2743, 0.1044, 0.717], ["O", 0.8322, 0.1687, 0.9634], ["O", 0.7318, 0.8809, 0.9109], ["O", 0.2406, 0.4888, 0.7513], ["O", 0.5042, 0.5912, 0.6484], ["N", 0.4185, 0.7591, 0.6837], ["O", 0.5136, 0.0221, 0.8447], ["O", 0.3059, 0.4818, 0.8048], ["Ta", 0.8956, 0.6046, 0.8879], ["O", 0.2391, 0.6137, 0.8433], ["Ta", 0.9634, 0.2305, 0.8729], ["O", 0.3499, 0.5189, 0.8737], ["O", 0.293, 0.0818, 0.8527], ["O", 0.9348, 0.1947, 0.7014], ["O", 0.7077, 0.8732, 0.9653], ["Ta", 0.8733, 0.0218, 0.6822], ["Ta", 0.4167, 0.6198, 0.8331], ["O", 0.1586, 0.0538, 0.9058], ["Si", 0.3797, 0.1451, 0.6888], ["O", 0.8047, 0.2131, 0.799], ["Ta", 0.7214, 0.4564, 0.6794], ["O", 0.4263, 0.4802, 0.9633], ["O", 0.7239, 0.8521, 0.6523], ["Si", 0.8069, 0.0659, 0.7952], ["N", 0.6991, 0.3029, 0.653], ["Si", 0.3193, 0.3589, 0.879], ["N", 0.6086, 0.1461, 0.7551], ["N", 0.0147, 0.0003, 0.9531], ["O", 0.9949, 0.4601, 0.9604], ["Si", 0.5515, 0.9016, 0.8339], ["O", 0.1393, 0.74, 0.8688], ["O", 0.7242, 0.5629, 0.871], ["Si", 0.3916, 0.3597, 0.9406], ["Si", 0.1767, 0.206, 0.6609], ["Si", 0.5897, 0.4478, 0.8523], ["N", 0.8976, 0.1418, 0.9145], ["Ta", 0.1993, 0.5979, 0.8823], ["O", 0.1893, 0.2521, 0.6948], ["Ta", 0.9269, 0.962, 0.9047], ["O", 0.3478, 0.7346, 0.9037], ["O", 0.0564, 0.5314, 0.6476], ["N", 0.9528, 0.047, 0.8666], ["N", 0.4499, 0.3274, 0.8709], ["O", 0.5409, 0.3973, 0.9277], ["Si", 0.1752, 0.0469, 0.9413], ["O", 0.7069, 0.8891, 0.7041], ["Ta", 0.3517, 0.8676, 0.9322], ["Ta", 0.758, 0.3352, 0.7621], ["O", 0.3122, 0.197, 0.9563], ["Ta", 0.0962, 0.0968, 0.8308], ["O", 0.0697, 0.6351, 0.9153], ["O", 0.7852, 0.2099, 0.8639], ["O", 0.1404, 0.3153, 0.9615], ["O", 0.708, 0.9735, 0.8213], ["N", 0.4728, 0.6023, 0.7179], ["Ta", 0.1543, 0.9119, 0.874], ["O", 0.7988, 0.4646, 0.9169], ["N", 0.253, 0.7105, 0.96], ["O", 0.5489, 0.014, 0.6472], ["O", 0.6758, 0.6018, 0.6961], ["O", 0.2401, 0.9453, 0.9478], ["N", 0.9237, 0.3578, 0.7469], ["O", 0.2393, 0.2081, 0.8037], ["O", 0.4479, 0.3946, 0.7595], ["Ta", 0.836, 0.3457, 0.8312], ["O", 0.5448, 0.5395, 0.8322], ["Ta", 0.7141, 0.999, 0.9398], ["O", 0.3035, 0.1611, 0.6567], ["Ta", 0.2781, 0.3519, 0.7748], ["O", 0.4562, 0.782, 0.8092], ["N", 0.5269, 0.9729, 0.9512], ["Ta", 0.0073, 0.3114, 0.9378], ["O", 0.5193, 0.2951, 0.6924], ["O", 0.9066, 0.5242, 0.6922], ["N", 0.0212, 0.062, 0.6518], ["O", 0.7628, 0.5703, 0.6472], ["O", 0.2985, 0.8111, 0.6372], ["Si", 0.1423, 0.1299, 0.7204], ["Ta", 0.6206, 0.0075, 0.7355], ["O", 0.5325, 0.788, 0.8585], ["Ta", 0.5719, 0.7128, 0.6804], ["N", 0.1508, 0.5188, 0.7028], ["Si", 0.0738, 0.6299, 0.9508], ["O", 0.6621, 0.1058, 0.698], ["O", 0.5868, 0.2094, 0.9038], ["O", 0.6347, 0.3229, 0.8435], ["N", 0.9962, 0.6975, 0.9705], ["O", 0.4428, 0.8409, 0.7407], ["N", 0.0768, 0.4042, 0.9], ["N", 0.1271, 0.22, 0.7486], ["O", 0.3439, 0.9738, 0.8945], ["Si", 0.0674, 0.5785, 0.6809], ["O", 0.6977, 0.6773, 0.7613], ["Ta", 0.6053, 0.5437, 0.7371], ["Ta", 0.0623, 0.3474, 0.7266], ["O", 0.9268, 0.5089, 0.8578], ["O", 0.6578, 0.2933, 0.9602], ["O", 0.1666, 0.7493, 0.6851]]}, "definitions": "The barrier for holes is the channel's valence edge less the insulator's, and that for electrons is the insulator's conduction edge less the channel's. By our own rule, the glass's valence edge passes over one filled level for every 20 anions, which in oxides usually puts it 0.2 to 0.7 eV under the highest, and with nitrogen can put it further. Its conduction edge passes over up to as many empty levels that are spread over fewer than ten atoms.", "notes_on_the_results": {"known_limit": "Against 12 measured cases on GaN and SiC, ten of this method's conduction edges were within about 0.8 eV, as often high as low. MgO's was about 3 eV too low, and that of an oxide of Al and Ti 1.5 eV too high. So a change in the barrier for electrons between insulators was no better than predicting none. "}, "run_times": ["r²SCAN and HSE06 on the channel's crystal (4 atoms): 11 s on 16 vCPUs (Intel Xeon).", "melt, quench and vibrations of the glass with PET-MAD, 6 runs (108 atoms): 2,332 to 2,418 s each on 4 vCPUs (AMD EPYC).", "r²SCAN relaxation of the glass in the DFT code, 6 runs (108 atoms): 131 to 541 s each on 16 vCPUs (AMD EPYC).", "levels of the glass in the DFT code, once with HSE06 and twice with dielectric-dependent PBE0, 6 runs (108 atoms): 228 to 538 s each on 16 vCPUs (AMD EPYC, Intel Xeon).", "melt and quench of the insulator on the channel with PET-MAD, 10 runs (284 atoms): 704 to 1,969 s each on 16 vCPUs (AMD EPYC, Intel Xeon).", "r²SCAN relaxation of the stack in the DFT code, 10 runs (374 atoms): 364 to 1,286 s each on 16 vCPUs (AMD EPYC, Intel Xeon)."]}